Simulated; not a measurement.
{"reaction": "Fe(MeCp)2 → Fe(MeCp) + MeCp", "what": "Loss of MeCp from bis(methylcyclopentadienyl)iron as a radical, in the gas", "ligands": {"MeCp": "methylcyclopentadienyl"}, "about": "Each species is calculated as one uncharged molecule in vacuum, in its lowest form found, whatever its form in a real solid, liquid or vapour. Molecules are chosen to fill series, and some have never been made.", "series": ["Loss of MeCp from M(MeCp)2 as a radical, in the gas", "Loss of X from FeX2 as a radical, in the gas"], "method": {"program": "The DFT code, in Gaussian basis sets, with all electrons and scalar relativity (X2C).", "structures": "Shapes, conformers and spins were searched with the learned potential OrbMol-v2. The lowest few of each spin were then relaxed in PBE0-D3(BJ), which also gave the harmonic vibrations. That used x2c-TZVPPall on C and H, and the energies' basis on other atoms.", "energies": "Single points on those structures, each with a search for lower electronic states, in x2c-TZVPPall (quadruple zeta from K on) with added diffuse functions, and with no counterpoise correction. Open shells are unrestricted, and so is a singlet where that lowers it. Each species has the spin that is lowest in ωB97M-V, which is the main method. ωB97M(2) is a double hybrid. Its second-order term can fail badly for a partly filled d shell, above all in the first row.", "CCSD(T)": "On restricted Hartree–Fock orbitals, in x2c-TZVPPall, plus MP2's change on going to x2c-QZVPPall with added diffuse functions. Hf to Hg instead have cc-pwCVTZ-PP and cc-pwCVQZ-PP, with core potentials. The valence is correlated, with any shells just under it, and the rest is frozen. It isn't extrapolated to a complete basis.", "thermal_terms": "An ideal gas at 1 bar, of rigid rotors with PBE0-D3(BJ)'s unscaled harmonic vibrations. The entropy of modes under about 100 cm⁻¹ is damped by Grimme's formula. Only one conformer counts, so entropies and free energies of floppy molecules are rough. All the methods share these terms, and the spin–orbit shift.", "charges_and_bond_orders": "Intrinsic charges and spin populations come from the DFT code's own form of intrinsic atomic orbitals, and bond orders are Wiberg–Mayer indices in similar orbitals.", "spin_orbit_coupling": "Only degenerate radicals' first-order lowering is counted, from their PBE0 orbitals, or for a free atom from the DFT code's built-in PBE atom."}, "check_against_measurements": "This reaction counts as unchecked, as the check had too few cases like it. On 30 measured transition metals' bond enthalpies (nearly all to F, Cl or methyl, and none of them to Zr or Hf), ωB97M-V is off by a mean of 18 kJ/mol (4.8%), and passes the marks that were set beforehand.", "check_of_the_search": "Of 139 random reactions that were searched again, with 2.5 times the effort and other random starts, 0 of 263 species and 2 of 32 saddles came out over 4 kJ/mol lower. The largest fall in a barrier was 41 kJ/mol (13%). The reaction enthalpies moved by a mean of 0.1 kJ/mol (0.04%). That leaves out 1 whose repeat hadn't ended.", "doubts": ["Some of these results are doubtful; see the notes after them."], "products_less_reactants": {"enthalpy_at_298_K_kJ_per_mol": {"ωB97M-V": 420.6, "PBE0-D3(BJ)": 381.0, "r²SCAN-D4": 447.9, "ωB97M(2)": 623.8, "CCSD(T)": 492.1}, "agreement": "The 5 values agree on its sign. They span 243 kJ/mol, or 58% of ωB97M-V's.", "its_parts_kJ_per_mol": {"ωB97M-V electronic energy": 436.7, "spin–orbit shift": 0.0, "PBE0-D3(BJ) zero-point energy": -21.5, "heating to 298 K": 5.5}, "PBE0-D3(BJ)_entropy_at_298_K_J_per_mol_K": 249, "ωB97M-V_Gibbs_energy_at_1_bar_kJ_per_mol": {"298 K": 347, "500 K": 296, "700 K": 246}, "D3(BJ)_dispersion's_part_of_PBE0's_value_kJ_per_mol": 21.0}, "the_broken_bond_in_PBE0-D3(BJ)": {"ligand": "MeCp", "binds": "by 5 of its 5 possible donor atoms", "distances_Å": {"Fe–C": [2.03, 2.032, 2.033, 2.035, 2.039]}, "sum_of_those_bonds'_orders": 1.64, "ligand's_intrinsic_charge_e": -0.39, "ligand's_Bader_charge_e": -0.39, "electronic_energy_to_part_the_unrelaxed_fragments_kJ_per_mol": 492, "their_relaxation_afterwards_kJ_per_mol": {"the rest": -75, "the ligand": -19}}, "ceilings_on_the_rate": {"method": "A rough ceiling, as no path was searched: the equilibrium constant, times the rate at which the two products would rejoin if every collision of hard spheres 5 Å across did so, and at most kT/h. A barrier to rejoining, a change of spin or the need to line up makes the real rate lower, perhaps by powers of ten. It's the forward rate alone, in the high-pressure limit, so a small molecule at a reactor's pressure can be far slower, and a surface far faster. The rates aren't checked against measurements, and an error of 10 kJ/mol changes one 8-fold at 300 °C. The methods share their entropies, whose error can be tenfold too, and isn't in the spread.", "200 °C": {"log10_of_the_rate_per_s": {"ωB97M-V": -23.7, "PBE0-D3(BJ)": -19.3, "r²SCAN-D4": -26.7, "ωB97M(2)": -46.1, "CCSD(T)": -31.6}, "spread_across_methods_in_powers_of_ten": 26.8, "in_ωB97M-V": {"set_by": "the products' parting", "ΔH_kJ_per_mol": 421, "log10_of_the_prefactor_of_exp(−ΔH/RT)_per_s": 22.8}}, "300 °C": {"log10_of_the_rate_per_s": {"ωB97M-V": -15.6, "PBE0-D3(BJ)": -12.0, "r²SCAN-D4": -18.1, "ωB97M(2)": -34.1, "CCSD(T)": -22.1}, "spread_across_methods_in_powers_of_ten": 22.1, "in_ωB97M-V": {"set_by": "the products' parting", "ΔH_kJ_per_mol": 420, "log10_of_the_prefactor_of_exp(−ΔH/RT)_per_s": 22.7}}, "400 °C": {"log10_of_the_rate_per_s": {"ωB97M-V": -9.9, "PBE0-D3(BJ)": -6.9, "r²SCAN-D4": -12.1, "ωB97M(2)": -25.7, "CCSD(T)": -15.5}, "spread_across_methods_in_powers_of_ten": 18.8, "in_ωB97M-V": {"set_by": "the products' parting", "ΔH_kJ_per_mol": 419, "log10_of_the_prefactor_of_exp(−ΔH/RT)_per_s": 22.6}}}, "species": [{"species": "Fe(MeCp)2", "name": "bis(methylcyclopentadienyl)iron", "formula": "C12H14Fe", "spin": "singlet", "spins_tried": ["singlet", "triplet", "quintet"], "starts_relaxed": {"by the learned potential": 74, "by DFT, until clearly higher": 8}, "in_PBE0-D3(BJ)": {"bonds_to_the_centre": [{"ligand": "MeCp", "count": 2, "binds": "by 5 of its 5 possible donor atoms", "distances_Å": {"Fe–C": [2.03, 2.032, 2.033, 2.035, 2.039]}, "sum_of_those_bonds'_orders": 1.64, "ligand's_intrinsic_charge_e": -0.39}], "angles_degrees": {"MeCp–Fe–MeCp": [179]}, "centre's_charge_e": {"intrinsic": 0.79, "Bader": 0.78}, "dipole_moment_D": 0.42, "highest_filled_level_eV": -5.74, "orbital_gap_eV": 5.58, "zero_point_energy_kJ_per_mol": 593.5, "entropy_at_298_K_J_per_mol_K": 435, "strongest_harmonic_infrared_bands_[cm⁻¹,km/mol]": [[507, 45], [832, 30], [855, 34], [3043, 77], [3131, 29]], "atoms_Å": "Fe 0.000 0.000 0.000; C -0.943 -1.151 1.386; C -1.101 0.228 1.701; C -2.389 0.958 1.862; C 0.204 0.771 1.866; C 1.156 -0.262 1.651; C 0.444 -1.453 1.353; H -1.748 -1.839 1.174; H -3.165 0.533 1.225; H -2.741 0.905 2.896; H -2.279 2.012 1.603; H 0.428 1.805 2.083; H 2.229 -0.152 1.676; H 0.880 -2.410 1.112; C -1.010 0.966 -1.472; C 0.277 1.548 -1.298; C 0.567 2.972 -0.970; C 1.236 0.521 -1.528; C 0.546 -0.681 -1.837; C -0.846 -0.406 -1.803; H -1.951 1.479 -1.338; H -0.234 3.409 -0.372; H 1.497 3.066 -0.409; H 0.665 3.570 -1.880; H 2.306 0.636 -1.446; H 0.999 -1.641 -2.030; H -1.639 -1.119 -1.965"}}, {"species": "Fe(MeCp)", "name": "(methylcyclopentadienyl)iron", "formula": "C6H7Fe", "spin": "sextet", "⟨S²⟩_in_ωB97M-V": 8.76, "spins_tried": ["doublet", "quartet", "sextet"], "electronic_energies_of_other_low_spins_over_this_one_kJ_per_mol": {"quartet": {"ωB97M-V": 9.5, "PBE0-D3(BJ)": 39.1, "r²SCAN-D4": 33.5, "ωB97M(2)": 10.7}}, "starts_relaxed": {"by the learned potential": 58, "by DFT, until clearly higher": 3}, "in_PBE0-D3(BJ)": {"bonds_to_the_centre": [{"ligand": "MeCp", "count": 1, "binds": "by 5 of its 5 possible donor atoms", "distances_Å": {"Fe–C": [2.25, 2.252, 2.297, 2.301, 2.347]}, "sum_of_those_bonds'_orders": 0.82, "ligand's_intrinsic_charge_e": -0.7}], "centre's_charge_e": {"intrinsic": 0.7, "Bader": 0.52}, "centre's_intrinsic_spin_population": 4.67, "dipole_moment_D": 1.02, "highest_filled_level_eV": -4.83, "orbital_gap_eV": 2.99, "zero_point_energy_kJ_per_mol": 290.9, "entropy_at_298_K_J_per_mol_K": 363, "strongest_harmonic_infrared_bands_[cm⁻¹,km/mol]": [[342, 23], [798, 100], [858, 36], [1046, 16], [3046, 30]], "atoms_Å": "Fe 0.000 0.000 0.000; C 0.324 0.301 2.258; C -0.032 1.570 1.745; C 0.793 2.811 1.802; C -1.328 1.447 1.191; C -1.778 0.115 1.374; C -0.750 -0.598 2.038; H 1.264 0.061 2.734; H 0.580 3.471 0.960; H 0.584 3.370 2.719; H 1.859 2.583 1.793; H -1.877 2.241 0.705; H -2.732 -0.282 1.063; H -0.777 -1.638 2.323"}}, {"species": "MeCp", "name": "methylcyclopentadienyl radical", "formula": "C6H7", "smiles": "CC1=CC=C[CH]1", "spin": "doublet", "⟨S²⟩_in_ωB97M-V": 0.765}], "notes_on_the_results": {"doubts": ["ωB97M-V's reaction energy is 71 kJ/mol below CCSD(T)'s 508 (both electronic), so the main value is unsure.", "The reaction energy by ωB97M(2) lies 176 kJ/mol outside the range of ωB97M-V, PBE0-D3(BJ) and r²SCAN-D4. Either side may be wrong, as where one determinant describes a species badly.", "In ωB97M-V the quartet of Fe(MeCp) is only 10 kJ/mol higher, which is too little to be sure of its spin.", "CCSD(T) is unsure for Fe(MeCp)2, whose T1 diagnostic is 0.041."]}, "run_times": ["search over shapes, conformers and spins, with the learned potential OrbMol-v2, 3 runs (13 to 27 atoms): 31 to 426 s each on 4 vCPUs (AMD EPYC, Intel Xeon).", "PBE0-D3(BJ) relaxations and vibrations, in the DFT code (27 atoms): 1,811 s on 16 vCPUs (AMD EPYC).", "single points in four functionals, with PBE0's charges and bond orders, in the DFT code (27 atoms): 998 s on 16 vCPUs (AMD EPYC).", "PBE0-D3(BJ) relaxations and vibrations, in the DFT code (14 atoms): 689 s on 8 vCPUs (AMD EPYC).", "single points in four functionals, with PBE0's charges and bond orders, in the DFT code, 2 runs (14 atoms): 393 to 455 s each on 8 vCPUs (AMD EPYC).", "PBE0-D3(BJ) relaxations and vibrations, in the DFT code (13 atoms): 57 s on 4 vCPUs (AMD EPYC).", "single points in four functionals, with PBE0's charges and bond orders, in the DFT code (13 atoms): 67 s on 4 vCPUs (AMD EPYC).", "CCSD(T) in a triple-zeta basis, and MP2 in a quadruple-zeta one, in the DFT code (27 atoms): 69 s on one H200.", "CCSD(T) in a triple-zeta basis, and MP2 in a quadruple-zeta one, in the DFT code, 2 runs (13 to 14 atoms): 118 to 2,396 s each on 16 vCPUs (AMD EPYC).", "PBE0-D3(BJ) single points of the two unrelaxed fragments, in the DFT code (14 atoms): 28 s on 8 vCPUs (AMD EPYC)."]}